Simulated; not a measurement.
{"fragment": "MoO2Cl2", "formula": "MoO2Cl2", "covered_by": "Zn*, 16 in the cell, or 14.3 a nm²", "face": "Mo(110)", "about": "Part of a network of reactions for the thermal atomic layer deposition of Mo on itself. The slab was cut from the crystal at rev-vdW-DF2's lattice (a = 3.149 Å), and is 6.7 Å thick, with its lowest 50% of atoms held. In rev-vdW-DF2's tests of this slab with Cl, CO and an adatom, a finer k-mesh than the energies' moved an energy of adsorption by up to 0.03 eV (1.5%), a wider cell (where the site was the same) by 0.02 eV (0.8%), and more held layers by 0.02 eV (0.9%), where the percentages are of those energies' mean size. ", "method": "Plane-wave PAW DFT in our DFT code. rev-vdW-DF2 made the structures and vibrations, from starts that learned potentials proposed, and r²SCAN+rVV10, optB88-vdW and RPBE are single points on those structures. optB88-vdW is close kin to rev-vdW-DF2, so their agreement shows little. RPBE has no dispersion, so it binds large fragments too weakly, to the slab and to each other. A star marks what is adsorbed. Energies are electronic, with no zero-point energy unless they say so. PET-MAD ran with D3 dispersion. The slab is Mo64, with its lowest 32 atoms held, in a cell of 1.12 nm² by 27.5 Å, with a dipole correction. Its k-mesh is 2×2 shifted for structures and 3×3 for energies, which are extrapolated from a Gaussian smearing of 0.2 eV. Each energy had a search for lower electronic states. rev-vdW-DF2's also tested for a magnet, and the other methods have spin only where it found one. In a bond or a structure the slab's atoms are marked (s) and the layer's (l), and z is from the slab's highest atom under the layer alone. Atoms count as bonded within 1.22 times the sum of their covalent radii plus 0.1 Å, and hollows of different stacking aren't told apart. Wavenumbers are with the slab held still, so by the reduced mass the stretch of a bond to one of its atoms is too low, by up to about half where that atom is much the lighter. The layer is held still too, so the stretch of a heavy atom's bond to one of its light atoms can be several times too low. The layer serves as the surface. Its atoms stay near their places in the lowest arrangement found in which all touch the slab, and none of the slab's moves by over about 1.8 Å. Each energy is taken against that layer alone. Whatever the equation names is added to the whole layer. Whether such a layer would form, or last at a process's temperature, isn't tested here.", "the_layer_alone_in_rev-vdW-DF2": {"copies_by_their_bonds": {"Zn to 4 Mo": 16}, "contacts_of_bonding_length_between_copies": {"Zn–Zn": 32}}, "known_errors": ["Against 9 binding energies of H, O and small molecules on Ru, Rh and Ir, derived from measurements, the mean absolute error was 0.33 eV (29% of the mean size) in rev-vdW-DF2, 0.49 (43%) in r²SCAN+rVV10, 0.33 (29%) in optB88-vdW and 0.29 (25%) in RPBE. In rev-vdW-DF2, all of them were too strong. RPBE's error is mostly that of NH₃ and two alkanes, which it binds too weakly or not at all. In rev-vdW-DF2, 7 differences between them of over 0.2 eV (0.61 on average) were 25% off, and 100% had the right sign. So rev-vdW-DF2 missed our pass mark (0.2 eV and 25%, with differences under 50% off and 85% right in sign). Trends between faces are barely tested. No measured case had a halogen, a precursor or a large ligand, or was on Mo or a compound.", "In all 26 whole reactions that were checked against tabulated enthalpies (of metal halides, carbonyls and RuO₄), all four methods put the way from the gaseous precursor to the film too far uphill, by a mean 1.6 to 1.9 eV a molecule (47% to 57% of the mean size). Their spread doesn't show this error, and how it's shared among the steps is unknown.", "That check is of clean faces. Among spectators only two values were checked, water's binding among O on Ru and CO's barrier to burning among O on Rh (with 0.44 of a layer, against the measured 0.5), and the mean absolute error was 0.18 eV (20% of the mean size) in rev-vdW-DF2, 0.33 (37%) in r²SCAN+rVV10, 0.18 (21%) in optB88-vdW and 0.27 (30%) in RPBE. These are too few for a pass.", "A lower arrangement may exist. A fragment that is no step's reactant has seldom had such a start.", "Of 161 random states and tops on covered faces, a search twice as long from another seed found one lower by over 0.1 eV for 29 (18%), by 1.12 eV at most, and only a higher one for 25. It found one for 1 of the 2 that had none.", "In 14 random cases with no spin in the narrower cells, VASP's r²SCAN+rVV10 gave the saddles' heights over their two ends within 0.008 eV of this program's on average (1.0% of their mean size), and 0.04 eV at worst."], "search": "The learned potential PET-MAD relaxed 112 starts, and then 96 changes to the lowest. The starts brought the free molecule down onto the layer, and as that could bond its centre to the surface, 72 more were docked. Another learned potential relaxed the lowest again, with more starts. DFT relaxed 5 of the proposed structures.", "reaction": "MoO2Cl2(g) → MoO2Cl2*", "its_energy_eV": {"covered": {"rev-vdW-DF2": -1.26, "r²SCAN+rVV10": -1.79, "optB88-vdW": -1.39, "RPBE": 0.04, "range": "1.83 eV, 163% of their mean size (0.53 eV without RPBE)", "signs": "differ, but only by RPBE's"}, "clean": {"rev-vdW-DF2": -4.99, "r²SCAN+rVV10": -5.57, "optB88-vdW": -4.94, "RPBE": -2.88}}, "rise_from_the_clean_face_eV": {"rev-vdW-DF2": 3.73, "r²SCAN+rVV10": 3.78, "optB88-vdW": 3.55, "RPBE": 2.91, "range": "0.87 eV, 25% of their mean size (0.23 eV without RPBE)", "signs": "agree"}, "in_rev-vdW-DF2": {"bonded": "Mo to 2 Zn; Cl to 2 Zn; O to 1 Zn (×2)", "bonded_on_the_clean_face": "Mo to 4 Mo; Cl to 3 Mo; Cl to 2 Mo; O to 3 Mo; O to 2 Mo", "bonds_to_the_slab_Å": {"Mo1–Zn(l)": [2.66, 2.99], "Cl2–Zn(l)": [2.46, 2.73], "O4–Zn(l)": [2.07], "O5–Zn(l)": [2.06]}, "own_bonds_Å": {"Mo1–Cl2": 2.65, "Mo1–Cl3": 2.27, "Mo1–O4": 1.76, "Mo1–O5": 1.76}, "bader_charge_e": -1.05, "bader_charges_e": {"Mo1": 1.86, "Cl2": -0.59, "Cl3": -0.48, "O4": -0.91, "O5": -0.93}, "work_function_eV": {"the_layer_alone": 4.59, "with_it": 5.03}, "wavenumbers_cm-1": "41 52 61 78 84 136 143 191 196 267 280 297 402 776 815", "structure_Å": "Mo1 0.00 0.00 4.58; Cl2 -2.57 -0.59 4.33; Cl3 -0.65 0.83 6.59; O4 0.30 -1.71 4.28; O5 1.50 0.82 4.18; Zn(l) 0.24 -1.82 2.21; Zn(l) -0.68 0.93 2.18; Zn(l) -3.41 0.89 2.19; Zn(l) -2.58 -1.83 2.20; Zn(l) 2.17 0.88 2.23"}, "doubts": ["Some of these results are doubtful; see the notes after them."], "notes_on_the_results": {"doubts": ["On PET-MAD 51 of 64 starts of MoO2Cl2* on the clean face broke up, so it may split as it lands. Its state is only the lowest that stayed whole."]}, "run_times": ["a search for a fragment's layers with the learned potential PET-MAD (89 atoms): 1,170 s on 16 vCPUs (AMD EPYC).", "anneals by molecular dynamics, and relaxations with a learned potential, and not DFT (80 atoms): 114 s on one shared H100.", "relaxations with a learned potential, and not DFT, 2 runs (80 to 85 atoms): 1 to 17 s each on one shared H100.", "rev-vdW-DF2 relaxation of a slab in our DFT code, 6 runs (80 to 85 atoms): 41 to 334 s each on 16 vCPUs (AMD EPYC, Intel Xeon).", "rev-vdW-DF2 single point on a slab in our DFT code, with a search for lower electronic states, 5 runs (80 to 85 atoms): 30 to 1,012 s each on 16 vCPUs (AMD EPYC, Intel Xeon).", "a search for a fragment's poses with the learned potential PET-MAD (85 atoms): 718 s on 16 vCPUs (Intel Xeon).", "r²SCAN+rVV10 single point on a slab in our DFT code, with a search for lower electronic states, 2 runs (80 to 85 atoms): 274 to 498 s each on 16 vCPUs (Intel Xeon).", "optB88-vdW single point on a slab in our DFT code, with a search for lower electronic states, 2 runs (80 to 85 atoms): 66 to 97 s each on 16 vCPUs (AMD EPYC, Intel Xeon).", "RPBE single point on a slab in our DFT code, with a search for lower electronic states, 2 runs (80 to 85 atoms): 69 to 130 s each on 16 vCPUs (AMD EPYC, Intel Xeon).", "rev-vdW-DF2 force constants of an adsorbate by finite differences in our DFT code (85 atoms): 675 s on 16 vCPUs (AMD EPYC)."]}